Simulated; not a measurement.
{"formula": "V4FeIr5", "space_group": "P4/mmm", "property": "Bader charges", "method": {"name": "r²SCAN, with Bader's analysis of the density", "program": "our DFT code", "known_error": "In our tests on over 100 crystals, our DFT code's and VASP's mean charges of an element differed by 0.01 e in the median, and by about 0.3 e at most, in perchlorates, where our DFT code's match a calculation with all the electrons."}, "notes": ["Sites are numbered by element in the order of the structure's list, and are given only where an element's atoms differ by 0.05 e or more.", "A Bader charge is not an oxidation state: in a salt it's usually smaller, and in an alloy it also counts how the atoms share the space.", "Our own script averages the atoms' charges, and gives any maximum of the density on a bond between two like atoms of a non-metal or metalloid to those atoms.", "Electrons between the atoms, as in an electride, count as an atom's unless the density has a maximum there.", "The values leave out spin–orbit coupling.", "The remaining notes are on the crystal's structure and ground state.", "r²SCAN puts the magnetic metals Cr, Fe and Co too low in energy beside many of their compounds, so one that has been made can seem unstable, most of all where that element is among its competing phases.", "r²SCAN can give a metal moments that are too large, or that the real one lacks, and can choose the wrong order."], "caution": "The crystal's structure or ground state is in some doubt; see the notes after the results.", "structure": {"cell": {"a": 2.764, "c": 17.91}, "sites": [["V", "2g", 0, 0, 0.1972], ["V", "2g", 0, 0, 0.3992], ["Fe", "1a", 0, 0, 0], ["Ir", "1d", 0.5, 0.5, 0.5], ["Ir", "2h", 0.5, 0.5, 0.0982], ["Ir", "2h", 0.5, 0.5, 0.2985]], "relaxed_in": "r²SCAN", "starting_structure": "a calculated one from the Alexandria database"}, "values": {"mean_charges_e": {"V": 1.22, "Fe": 0.75, "Ir": -1.12}, "charges_of_unlike_sites_e": {"Ir1": -1.21, "Ir2": -1.0, "Ir3": -1.2}, "mean_basin_volumes_Å3": {"V": 9.1, "Fe": 9.6, "Ir": 18.2}}, "ground_state": {"method": "r²SCAN", "program": "our DFT code", "energy_above_hull_meV_per_atom": 58, "magnetic_order": "antiferromagnetic"}, "notes_on_the_results": {"notes": ["The remaining notes are on the crystal's structure and ground state.", "In its magnetic order, a distortion shifts atoms by up to 0.03 Å, which is averaged out in the structure that is given."]}, "run_times": {"this_property": ["Our DFT code, r²SCAN single point with Bader charges (40 atoms, 200 k-points, spin-polarised): 11 min on 16 vCPUs (Intel Xeon)."]}}